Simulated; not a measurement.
{"formula": "CeErS3", "space_group": "P2_1/m", "property": "magnetic ground state among collinear orders", "method": {"name": "r²SCAN", "program": "our DFT code", "known_error": "On compounds of Ce, Yb and the actinides in our tests, it told rightly whether a magnet has a net moment or is an antiferromagnet in 29 of 41, and gave moments to 30 of 43 that have no magnetic order. Its competing phases and elements may have used any of our builds. Put on one zero, their energies agreed within 0.13 meV per atom in nine of ten, but about one magnetic run in fifty ended in another state."}, "notes": ["The moments are spins alone, and a site's is that within a sphere whose radius is about 0.4 of its atom's shortest bond.", "A label such as Ce1 counts that element's sites, in the structure's order.", "Er is calculated as trivalent, with its 4f electrons held in the core, so their moment and levels are left out. Its PAW file is pslibrary's, regenerated with an added f projector that was set by agreement with VASP.", "r²SCAN leaves the 4f electron of trivalent Ce at the Fermi level, which can make an insulator a metal. A partly filled 4f shell has several states in r²SCAN, and a calculation can end in one that is up to 0.1 eV per atom above the lowest.", "Beside the open 4f shell of trivalent Ce, Eu or Yb, the gap in r²SCAN usually opens at the 4f levels, and was 4 to 8 times too narrow in our tests on five oxides.", "The moment on Ce is the spin alone, without the orbital moment, which opposes the spin and is usually larger."], "caution": "Some of these results are doubtful; see the notes after them.", "values": {"magnetic_order_without_the_4f_moments_of_Er": "ferromagnetic", "kind_of_order_is_decided_in_this_method": false, "net_moment_without_the_4f_moments_of_Er_μB_per_formula_unit": 1.0, "magnetisation_without_the_4f_moments_of_Er_T": 0.1, "site_moments_without_the_4f_moments_of_Er_μB": {"Ce1": 0.97, "Ce2": 0.99, "Ce3": 0.96, "Ce4": 0.98}, "list_of_orders_from_another_structure_or_filling": [{"order": "spins opposed in all of the Ce1–Ce1 pairs at 3.96 Å, none of the Ce1–Ce3 pairs at 4.02 Å, all at 5.64 Å, all of the Ce2–Ce3 pairs at 5.73 Å and all of the Ce3–Ce4 pairs at 5.77 Å", "energy_meV_per_magnetic_atom": -37}, {"order": "spins opposed in all of the Ce1–Ce1 pairs at 3.96 Å, all of the Ce1–Ce3 pairs at 4.02 Å, none at 5.64 Å, all of the Ce2–Ce3 pairs at 5.73 Å and none of the Ce3–Ce4 pairs at 5.77 Å", "energy_meV_per_magnetic_atom": -37}, {"order": "spins opposed in all of the Ce1–Ce1 pairs at 3.96 Å, none of the Ce1–Ce3 pairs at 4.02 Å, all at 5.64 Å, all of the Ce2–Ce3 pairs at 5.73 Å and none of the Ce3–Ce4 pairs at 5.77 Å", "energy_meV_per_magnetic_atom": -37}, {"order": "parallel spins", "energy_meV_per_magnetic_atom": 0}]}, "structure": {"cell": {"a": 11.022, "b": 3.965, "c": 21.53, "beta": 101.28}, "sites": [["Ce", "2e", 0.0901, 0.25, 0.3636], ["Ce", "2e", 0.2001, 0.25, 0.0374], ["Ce", "2e", 0.3084, 0.25, 0.2334], ["Ce", "2e", 0.6972, 0.25, 0.2666], ["Er", "2e", 0.0303, 0.25, 0.8509], ["Er", "2e", 0.1798, 0.25, 0.546], ["Er", "2e", 0.4464, 0.25, 0.9167], ["Er", "2e", 0.5225, 0.25, 0.5875], ["S", "2e", 0.037, 0.25, 0.2295], ["S", "2e", 0.1253, 0.25, 0.6631], ["S", "2e", 0.2545, 0.25, 0.8237], ["S", "2e", 0.3641, 0.25, 0.4646], ["S", "2e", 0.4538, 0.25, 0.1346], ["S", "2e", 0.494, 0.25, 0.7201], ["S", "2e", 0.6436, 0.25, 0.0137], ["S", "2e", 0.6578, 0.25, 0.4016], ["S", "2e", 0.7482, 0.25, 0.6732], ["S", "2e", 0.795, 0.25, 0.8647], ["S", "2e", 0.9142, 0.25, 0.5367], ["S", "2e", 0.9421, 0.25, 0.0564]], "relaxed_in": "r²SCAN", "starting_structure": "a calculated one from the Materials Project"}, "ground_state": {"method": "r²SCAN", "program": "our DFT code", "energy_above_hull_meV_per_atom": 2}, "notes_on_the_results": {"notes": ["By their coarse meshes of k-points, the list's energies can be several meV off.", "The magnetic order is undecided, since the lowest states are too close to rank with confidence. One of them has a net moment of 0.5 μB per formula unit, and the values are for another. The pairs that S bridges at over 140° are Ce–S–Ce at 5.66 to 6.62 Å (150 to 168°).", "This is the lowest state found from 55 collinear starts (one more did not converge). The list's distances and energies, per Ce, are from rougher runs with fewer k-points, on the structure to which parallel spins first relaxed. With the two compared states relaxed and with the full k-points, the best other state (spins opposed in none of the Ce1–Ce1 pairs at 3.96 Å, half of Ce1–Ce3 at 4.02 Å, half at 5.64 Å, none of Ce2–Ce3 at 5.73 Å and none of Ce3–Ce4 at 5.77 Å) lies 0.3 meV per Ce higher. The list leaves out further states, from −37 up.", "Parallel spins gain 87 meV per Ce by a distortion that changes the crystal's symmetry, to which an opposed order led, and the comparison allows for that. Much of that gain may come from another filling of the f orbitals, and not from the atoms' moves.", "A distortion to a lower symmetry shifts atoms by up to 0.03 Å, which is averaged out in the structure that is given. Before that averaging, Ce1 has 8 S at 2.83 to 3.36 Å; Ce3 has 8 S at 2.90 to 2.99 Å.", "The list is from before parallel spins gained 87 meV per Ce, so its differences hold much of that gain, and aren't couplings of the spins."]}}